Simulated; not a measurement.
{"formula": "Cu3B7O13Br", "space_group": "F-43c", "property": "orbital make-up of the electronic states", "method": {"name": "r²SCAN+U (U = 3 eV on Cu), with Löwdin's projections of the states", "program": "our DFT code", "known_error": "In our tests on eleven compounds of Cr to Ni, VASP's U, which acts on other orbitals than our DFT code's, gave the d states 1 to 9 points more of the valence edge, in one made the lowest empty state another band's, and moved the d states' centre up by up to 0.4 eV and the anion's p down by up to 0.6 in the five where those were compared, while another choice of orbitals often changes a share by 10 to 60% of itself."}, "notes": ["Our DFT code projects the states on free atoms' orbitals, made orthogonal by Löwdin's method, and our own script averages over energy, so counts and shares are approximate.", "A shell's centre is the mean energy of the middle 80% of its filled states, over all its element's atoms, and its marks are the means around their 10% and 90% points. Its count includes its share of the bonds, so a formally empty shell has one too.", "What a shell has below the lowest energy that is counted, as in the 2s bands of N, O and F, is left out, so its count can be short.", "Energies are from the valence-band top, and states are counted down to −12 eV. A shell may have gaps between its marks, so its centre is a mean and needn't be a level. Weight in a distant band can pull a mark far out, and the centre too.", "The U lowers the filled states of the shell that it acts on and raises the empty ones, so these figures depend on its size.", "The shares of the highest filled and the lowest empty state are means over any states that are degenerate with them. Those within 0.3 eV can differ, since a flatter band nearby can outweigh that state.", "The rest of the states lies in shells that aren't named, such as most elements' outer s, or in no orbital, as between the atoms. Most metals' empty p shells aren't projected on, so their neighbours' counts and shares take in part of that weight.", "These states are calculated without spin–orbit coupling, which would split Br 4p.", "The remaining notes are on the crystal's structure and ground state.", "In our tests on ten oxides and oxychlorides of divalent Cu, the gap in r²SCAN with a U missed measured ones by 0.4 eV on average, and was from 1.0 too narrow to 0.4 too wide.", "r²SCAN+U can choose the wrong magnetic order, or give one to a crystal that really has none."], "caution": "The crystal's structure or ground state is in some doubt; see the notes after the results.", "values": {"filled_shells": {"Cu 3d": {"electrons_per_atom": 9.2, "centre_eV": -3.95, "lower_mark_eV": -5.9, "upper_mark_eV": -2.2}, "B 2p": {"electrons_per_atom": 1.0, "centre_eV": -6.52, "lower_mark_eV": -8.7, "upper_mark_eV": -3.3}, "O 2p": {"electrons_per_atom": 4.9, "centre_eV": -4.4, "lower_mark_eV": -8.5, "upper_mark_eV": -1.4}, "Br 4p": {"electrons_per_atom": 5.7, "centre_eV": -0.68, "lower_mark_eV": -3.0, "upper_mark_eV": -0.1}}, "shares_within_0.3_eV_of_the_valence_band_top_percent": {"Br 4p": 71, "O 2p": 14, "Cu 3d": 12, "the rest": 2}, "shares_within_0.3_eV_of_the_conduction_band_bottom_percent": {"Cu 3d": 73, "O 2p": 20, "B 2p": 1, "the rest": 5}, "shares_of_the_highest_filled_state_percent": {"Br 4p": 73, "O 2p": 13, "Cu 3d": 13, "the rest": 2}, "shares_of_the_lowest_empty_state_percent": {"Cu 3d": 74, "O 2p": 20, "B 2p": 1, "the rest": 6}}, "structure": {"cell": {"a": 11.957}, "sites": [["Cu", "24c", 0, 0.25, 0.25], ["B", "24d", 0.25, 0, 0], ["B", "32e", 0.081, 0.081, 0.081], ["O", "8a", 0, 0, 0], ["O", "96h", 0.0174, 0.0991, 0.1803], ["Br", "8b", 0.25, 0.25, 0.25]], "relaxed_in": "r²SCAN+U (U = 3 eV on Cu)", "starting_structure": "a measured one from the Crystallography Open Database"}, "ground_state": {"method": "r²SCAN+U", "program": "our DFT code", "energy_above_hull_meV_per_atom": 0, "magnetic_order": "antiferromagnetic"}, "notes_on_the_results": {"notes": ["The remaining notes are on the crystal's structure and ground state.", "In rougher runs, whose k-points may differ, another magnetic order lies only 1.8 meV per Cu above the one that is given, and has a gap in r²SCAN+U that is about 0.4 eV narrower.", "The electrons with a U may settle in several states, and this is the lowest that a search found in this cell."]}, "run_times": {"this_property": ["Our DFT code, r²SCAN+U single point with density of states (48 atoms, 4×4×4 k-mesh, 8×8×8 k-mesh for the density of states, spin-polarised): 5.3 min on 16 vCPUs (AMD EPYC)."]}}